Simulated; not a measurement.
{"series": "A free film of monoclinic (P2₁/c) HfO2 with (-111) faces, 6 layers of cations thick, at its crystal's own lattice, bare", "what_changes": "the cell, in which a larger one allows more reconstructions", "about": "These values are gathered from the members' own records, and the series may have further members that aren't given here. A pair of members is compared in the methods that have both. The methods disagree on it if two put it in opposite orders, each by more than any stated margin, and it's otherwise too close to tell if one is within that margin. Signs are counted likewise. A percentage is null where the mean size is within the margin. Agreement between methods doesn't show that they're right.", "quantities": [{"quantity": "the mean surface energy of its two faces, in J/m²", "methods_and_checks": ["Single points, in VASP unless another code is named, on r²SCAN+rVV10 structures that the learned potential PET-MAD searched, at 0 K with static nuclei. One-shot HSE06 is HSE06's energy and levels on r²SCAN+rVV10's orbitals, without self-consistency. r²SCAN+rVV10's bare surface energies, as means over Wulff shapes, against 17 measured on oxides, nearly all by calorimetry on powders: 28% off on average (our mark is 25%), and 7 are too large in size; the changes between them are 79% off (mark 50%), and 37 of 49 go the right way. This missed our marks. The measurements disagree too: monoclinic ZrO2 has 3.45 J/m² by its heat of solution (Radha et al., 2009), and 1.93 by that of adsorbing water (Drazin and Castro, 2015). r²SCAN+rVV10's shifts of the outer atoms, against 18 from diffraction on TiO2, Al2O3, MgO and ZnO: 64% off on average (our mark is 40%), and 12 are too large in size; 16 of 18 have the right sign. This missed our marks. A search with twice the effort, from another seed, found a lower form, by over 0.02 J/m², in 0 of 40 bare films that keep their phase. The largest gain was 0.00 J/m², or 0% of their mean surface energy. The records give the forms so found, but a film with no such start may have missed as much."], "members": [{"member": "1×1", "r²SCAN+rVV10": 1.504, "r²SCAN": 1.262, "PBEsol": 1.178, "LDA": 1.395, "one-shot HSE06": 1.13}, {"member": "2×1", "r²SCAN+rVV10": 1.505, "r²SCAN": 1.261, "PBEsol": 1.178, "LDA": 1.396, "one-shot HSE06": 1.129}], "agreement": {"margin": 0.02, "all methods": {"on_each_member's_sign": {"agree": 2, "disagree": 0}, "on_each_pair's_order": {"agree": 0, "disagree": 0, "too_close_to_tell": 1}}, "r²SCAN against r²SCAN+rVV10": {"on_each_member's_sign": {"agree": 2, "disagree": 0}, "on_each_pair's_order": {"agree": 0, "disagree": 0, "too_close_to_tell": 1}, "mean_difference": -0.243, "mean_absolute_difference_as_percent_of_the_mean_size": 16.2, "mean_absolute_difference_in_changes_between_members_as_percent_of_their_mean_size": null}, "PBEsol against r²SCAN+rVV10": {"on_each_member's_sign": {"agree": 2, "disagree": 0}, "on_each_pair's_order": {"agree": 0, "disagree": 0, "too_close_to_tell": 1}, "mean_difference": -0.327, "mean_absolute_difference_as_percent_of_the_mean_size": 21.7, "mean_absolute_difference_in_changes_between_members_as_percent_of_their_mean_size": null}, "LDA against r²SCAN+rVV10": {"on_each_member's_sign": {"agree": 2, "disagree": 0}, "on_each_pair's_order": {"agree": 0, "disagree": 0, "too_close_to_tell": 1}, "mean_difference": -0.109, "mean_absolute_difference_as_percent_of_the_mean_size": 7.2, "mean_absolute_difference_in_changes_between_members_as_percent_of_their_mean_size": null}, "one-shot HSE06 against r²SCAN+rVV10": {"on_each_member's_sign": {"agree": 2, "disagree": 0}, "on_each_pair's_order": {"agree": 0, "disagree": 0, "too_close_to_tell": 1}, "mean_difference": -0.375, "mean_absolute_difference_as_percent_of_the_mean_size": 24.9, "mean_absolute_difference_in_changes_between_members_as_percent_of_their_mean_size": null}}}, {"quantity": "the film's energy over the compound's usual crystal, in meV per cation", "methods_and_checks": ["Single points, in VASP unless another code is named, on r²SCAN+rVV10 structures that the learned potential PET-MAD searched, at 0 K with static nuclei. One-shot HSE06 is HSE06's energy and levels on r²SCAN+rVV10's orbitals, without self-consistency. r²SCAN+rVV10's bare surface energies, as means over Wulff shapes, against 17 measured on oxides, nearly all by calorimetry on powders: 28% off on average (our mark is 25%), and 7 are too large in size; the changes between them are 79% off (mark 50%), and 37 of 49 go the right way. This missed our marks. The measurements disagree too: monoclinic ZrO2 has 3.45 J/m² by its heat of solution (Radha et al., 2009), and 1.93 by that of adsorbing water (Drazin and Castro, 2015). r²SCAN+rVV10's shifts of the outer atoms, against 18 from diffraction on TiO2, Al2O3, MgO and ZnO: 64% off on average (our mark is 40%), and 12 are too large in size; 16 of 18 have the right sign. This missed our marks. A search with twice the effort, from another seed, found a lower form, by over 0.02 J/m², in 0 of 40 bare films that keep their phase. The largest gain was 0.00 J/m², or 0% of their mean surface energy. The records give the forms so found, but a film with no such start may have missed as much."], "members": [{"member": "1×1", "r²SCAN+rVV10": 340.8, "r²SCAN": 286.0, "PBEsol": 266.8, "LDA": 316.0, "one-shot HSE06": 256.0}, {"member": "2×1", "r²SCAN+rVV10": 340.9, "r²SCAN": 285.8, "PBEsol": 266.9, "LDA": 316.3, "one-shot HSE06": 255.7}], "agreement": {"margin": 3.0, "all methods": {"on_each_member's_sign": {"agree": 2, "disagree": 0}, "on_each_pair's_order": {"agree": 0, "disagree": 0, "too_close_to_tell": 1}}, "r²SCAN against r²SCAN+rVV10": {"on_each_member's_sign": {"agree": 2, "disagree": 0}, "on_each_pair's_order": {"agree": 0, "disagree": 0, "too_close_to_tell": 1}, "mean_difference": -54.9, "mean_absolute_difference_as_percent_of_the_mean_size": 16.1, "mean_absolute_difference_in_changes_between_members_as_percent_of_their_mean_size": null}, "PBEsol against r²SCAN+rVV10": {"on_each_member's_sign": {"agree": 2, "disagree": 0}, "on_each_pair's_order": {"agree": 0, "disagree": 0, "too_close_to_tell": 1}, "mean_difference": -74.0, "mean_absolute_difference_as_percent_of_the_mean_size": 21.7, "mean_absolute_difference_in_changes_between_members_as_percent_of_their_mean_size": null}, "LDA against r²SCAN+rVV10": {"on_each_member's_sign": {"agree": 2, "disagree": 0}, "on_each_pair's_order": {"agree": 0, "disagree": 0, "too_close_to_tell": 1}, "mean_difference": -24.7, "mean_absolute_difference_as_percent_of_the_mean_size": 7.2, "mean_absolute_difference_in_changes_between_members_as_percent_of_their_mean_size": null}, "one-shot HSE06 against r²SCAN+rVV10": {"on_each_member's_sign": {"agree": 2, "disagree": 0}, "on_each_pair's_order": {"agree": 0, "disagree": 0, "too_close_to_tell": 1}, "mean_difference": -85.0, "mean_absolute_difference_as_percent_of_the_mean_size": 24.9, "mean_absolute_difference_in_changes_between_members_as_percent_of_their_mean_size": null}}}, {"quantity": "the film's gap, in eV", "methods_and_checks": ["Single points, in VASP unless another code is named, on r²SCAN+rVV10 structures that the learned potential PET-MAD searched, at 0 K with static nuclei. One-shot HSE06 is HSE06's energy and levels on r²SCAN+rVV10's orbitals, without self-consistency. The crystals' ionisation energies in HSE06, one-shot or self-consistent, against 9 from photoemission on oxides and GaN: 7% off on average (our mark is 10%), and 3 are too large in size; the changes between them are 71% off (mark 50%), and 24 of 27 go the right way. This missed our marks. A search with twice the effort, from another seed, found a lower form, by over 0.02 J/m², in 0 of 40 bare films that keep their phase. The largest gain was 0.00 J/m², or 0% of their mean surface energy. The records give the forms so found, but a film with no such start may have missed as much. One-shot gaps are wider than self-consistent ones by 10% in TiO2, 32% in CeO2, and within 5% of them in our other compounds that had both."], "members": [{"member": "1×1", "r²SCAN+rVV10": 4.19, "one-shot HSE06": 5.41}, {"member": "2×1", "r²SCAN+rVV10": 4.18, "one-shot HSE06": 5.4}], "agreement": {"margin": 0.05, "one-shot HSE06 against r²SCAN+rVV10": {"on_each_member's_sign": {"agree": 2, "disagree": 0}, "on_each_pair's_order": {"agree": 0, "disagree": 0, "too_close_to_tell": 1}, "mean_difference": 1.22, "mean_absolute_difference_as_percent_of_the_mean_size": 29.2, "mean_absolute_difference_in_changes_between_members_as_percent_of_their_mean_size": null}}}, {"quantity": "the crystal's ionisation energy through the film's faces, as their mean, in eV", "methods_and_checks": ["Single points, in VASP unless another code is named, on r²SCAN+rVV10 structures that the learned potential PET-MAD searched, at 0 K with static nuclei. One-shot HSE06 is HSE06's energy and levels on r²SCAN+rVV10's orbitals, without self-consistency. The crystals' ionisation energies in HSE06, one-shot or self-consistent, against 9 from photoemission on oxides and GaN: 7% off on average (our mark is 10%), and 3 are too large in size; the changes between them are 71% off (mark 50%), and 24 of 27 go the right way. This missed our marks. A search with twice the effort, from another seed, found a lower form, by over 0.02 J/m², in 0 of 40 bare films that keep their phase. The largest gain was 0.00 J/m², or 0% of their mean surface energy. The records give the forms so found, but a film with no such start may have missed as much. One-shot gaps are wider than self-consistent ones by 10% in TiO2, 32% in CeO2, and within 5% of them in our other compounds that had both."], "members": [{"member": "1×1", "r²SCAN+rVV10": 7.29, "one-shot HSE06": 8.02}, {"member": "2×1", "r²SCAN+rVV10": 7.29, "one-shot HSE06": 8.02}], "agreement": {"margin": 0.05, "one-shot HSE06 against r²SCAN+rVV10": {"on_each_member's_sign": {"agree": 2, "disagree": 0}, "on_each_pair's_order": {"agree": 0, "disagree": 0, "too_close_to_tell": 1}, "mean_difference": 0.73, "mean_absolute_difference_as_percent_of_the_mean_size": 10.0, "mean_absolute_difference_in_changes_between_members_as_percent_of_their_mean_size": null}}}, {"quantity": "the mean surface stress, in N/m", "methods_and_checks": ["Single points, in VASP unless another code is named, on r²SCAN+rVV10 structures that the learned potential PET-MAD searched, at 0 K with static nuclei. One-shot HSE06 is HSE06's energy and levels on r²SCAN+rVV10's orbitals, without self-consistency. It hasn't been checked against measurements. A search with twice the effort, from another seed, found a lower form, by over 0.02 J/m², in 0 of 40 bare films that keep their phase. The largest gain was 0.00 J/m², or 0% of their mean surface energy. The records give the forms so found, but a film with no such start may have missed as much."], "members": [{"member": "1×1", "r²SCAN+rVV10": 3.15}, {"member": "2×1", "r²SCAN+rVV10": 3.17}]}]}